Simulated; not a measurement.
{"formula": "Cu2HgO4", "space_group": "I4_1/a", "property": "point defect", "of": {"defect": "La on Hg's site"}, "method": {"name": "HSE06 supercell at one k-point, with the atoms held where r²SCAN left them after a search in PBEsol, and corrected for its size", "program": "VASP 6.6.1, with our DFT code for the band gap and the permittivities, and pydefect 0.10.1 for the correction"}, "notes": ["Only the nearest neighbours are listed, so longer bonds may be left out."], "caution": "Some of these results are doubtful; see the notes after them.", "structure": {"origin_choice": 2, "cell": {"a": 5.762, "c": 9.348}, "sites": [["Cu", "8c", 0, 0, 0], ["Hg", "4b", 0, 0.25, 0.625], ["O", "16f", 0.1367, 0.0211, 0.824]], "relaxed_in": "r²SCAN", "starting_structure": "a calculated one, made by putting other elements into a structure from the Materials Project or the Crystallography Open Database and relaxing it with the learned potential PET-OMat"}, "values": {"host_band_gap_eV": 1.61, "stable_charges": [1, 0], "further_charges_may_be_stable": true, "transition_levels": [{"charges": "+1/0", "above_valence_band_eV": null, "below_conduction_band_eV": null}]}, "ground_state": {"method": "r²SCAN", "program": "our DFT code", "energy_above_hull_meV_per_atom": 0, "magnetic_order": "none"}, "notes_on_the_results": {"notes": ["Charges from +1 to −1 were calculated, in a supercell of 84 atoms whose images lie 10.2 Å apart. There, at one mean-value k-point, away from Γ, VASP relaxed ten defect structures with PBEsol, and then, with r²SCAN, the best at each charge that the defect held. A relaxation stops, often at its first step in the second functional, once it is predicted to gain under 4 meV more in the first or 8 meV in the second, and that gain is counted. One that runs out of steps may have up to 50 meV left. The size correction (after Kumagai and Oba) uses a static permittivity of 14.0 to 18.8 by axis, from our DFT code's perturbation theory with r²SCAN. That functional gives this crystal a direct gap of only 0.51 eV, so the permittivity is a rough one, from a coarse k-mesh that avoids the points of high symmetry.", "VASP then ran HSE06 on two of the defect's structures and on the perfect cell, with the atoms held. Those are the states that were stable in r²SCAN or might become so, with any other spin that lay lowest in PBEsol but that neither of the two could hold, and the hybrid hasn't tested any other charge. The valence-band top is the perfect cell's highest level, moved by r²SCAN's step from its k-point to the true top, and the gap of 1.6 eV is HSE06's by our DFT code. These values leave out spin–orbit coupling, which narrows the ground state's gap by 0.02 eV.", "As the Fermi level rises through the gap, the defect's charge goes from +1 to 0. (+1/0) isn't settled: at a charge of 0, no state was found that holds its electron, but with a calculated band mass of 3.9 free-electron masses that would be bound too tightly for a hydrogen-like model. It isn't known whether the defect can turn negative.", "Counting from the valence-band top, the study from r²SCAN's energies, in the same gap, has (+1/0) not settled.", "At a charge of +1, it has 8 O at 2.43 to 2.55 Å, where Hg had 8 O at 2.41 to 2.52 Å.", "In HSE06 some of the charge is in a band at a charge of 0, so that state is left out.", "Where La has a partly filled d or f shell, its levels are less sure, since its structures and spins come from semilocal functionals, and a hybrid too can misplace such a shell. At a charge of −1 the extra electrons spread widely from each of the search's usual starting structures that settled in PBEsol, whose conduction band lies too low. So four distorted starting structures were relaxed again at a k-point where that band lies 0.16 eV higher. None gave a settled structure with those electrons localised in the gap. A DX centre isn't ruled out.", "These further numbers aren't settled. A state at a charge of 0 isn't counted, since some of the charge is in a band. If it is counted, then by HSE06's own states, at +1 and 0, (+1/0) lies 0.20 eV below the conduction-band bottom. The energy of so spread an electron depends on the cell. At its one k-point, the perfect crystal's lowest empty level lies 0.12 eV above the conduction-band bottom, and the electron gains up to 0.14 eV by exchange with itself.", "The remaining notes are on the crystal's structure and ground state.", "Learned potentials relaxed some other structures of this formula and put them higher, and DFT didn't calculate them, so one may still be lower.", "In r²SCAN, a gap as narrow as this crystal's is often half the real one, or less."], "on_the_method": {"known_error": "Twenty donors' levels were 0.13 eV from measured ones on average, but the eight deeper than 0.1 eV were 0.3 off and the worst 1.2."}}, "run_times": {"this_property": ["Our DFT code, r²SCAN single point (14 atoms, 4×4×4 k-mesh): 6 s on 4 vCPUs (Intel Xeon).", "Our DFT code, HSE06 single point with band energies (14 atoms, 5×5×5 k-mesh, bands at 1 k-point): 1.8 min on 16 vCPUs (Intel Xeon).", "Our DFT code, r²SCAN single point with band energies (14 atoms, 5×5×5 k-mesh, bands at 4 k-points): 6 s on 4 vCPUs (Intel Xeon).", "Our DFT code, r²SCAN DFPT permittivity and Born charges with their ground state (14 atoms, 4×4×4 k-mesh): 4.7 min on 16 vCPUs (Intel Xeon).", "Our DFT code, r²SCAN DFPT Γ-point phonons with their ground state (14 atoms, 4×4×4 k-mesh): 16 min on 16 vCPUs (Intel Xeon).", "pydefect, finite-size charge corrections, 10 runs: 2 to 3 s each on 4 vCPUs, summing to 21 s.", "Its runs, timed or not, include those on the perfect crystal, and the semilocal search for the defect's structures."]}}